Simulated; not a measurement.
{"formula": "Ti7TaC8", "space_group": "Fm-3m", "property": "dilute substitutional solute", "of": {"solute": "Cu"}, "method": {"name": "r²SCAN supercell, relaxed in a fixed cell and corrected for its strain", "program": "dft", "known_error": "In pure non-magnetic metals, plain r²SCAN missed 22 measured heats of solution by 0.13 eV on average and up to 0.5, 32 changes of volume by 0.6 Å³ and up to 3.8, with transition metals' the worst, and 18 bindings with a vacancy by 0.07 eV and up to 0.2, and all three heats at saturation were 0.3 to 0.7 eV too high; no compound was checked."}, "notes": ["One atom of Cu took the place of one of C or Ta or Ti in a supercell of 96 atoms that repeats every 10.6 Å, and the atoms were relaxed in the fixed cell. Each of five unlike sites was calculated.", "No site between the atoms was calculated. Each relaxation kept its starting symmetry, so a lower form with less would have been missed. Zero-point motion and the entropy of vibrations are left out.", "An element's sites are numbered in the order in which the structure lists them.", "The values leave out spin–orbit coupling."], "caution": "Some of these results are doubtful; see the notes after them.", "values": {"replaces": "C", "site": ["C", "8c", 0.25, 0.25, 0.25], "heat_of_solution_from_its_element_eV": 2.06, "chemical_potential_of_the_replaced_atom_for_that_heat_from_its_element_eV": -1.02, "heat_of_solution_at_saturation_eV": 2.06, "change_of_volume_Å3_per_solute_atom": 9.0}, "structure": {"cell": {"a": 8.693}, "sites": [["Ti", "4a", 0, 0, 0], ["Ti", "24d", 0, 0.25, 0.25], ["Ta", "4b", 0.5, 0.5, 0.5], ["C", "8c", 0.25, 0.25, 0.25], ["C", "24e", 0.2489, 0, 0]], "relaxed_in": "r²SCAN", "starting_structure": "an ordered model of a disordered alloy, made by putting other elements into a structure from the Materials Project or the Crystallography Open Database and relaxing it with the learned potential PET-OMat"}, "ground_state": {"method": "r²SCAN", "program": "dft", "energy_above_hull_meV_per_atom": 0, "magnetic_order": "none"}, "notes_on_the_results": {"notes": ["Its heat of solution on C1 is 2.06 eV, counted from fcc Cu (space group Fm-3m). That is for the growth of the host that favours the solute most, with a chemical potential, counted from the element at 0 K, of −1.02 eV for C, in equilibrium with solid Ti₅TaC₆ from Alexandria and solid Ti₆C₅ from Alexandria. It would be 2.47 eV on C2, 4.59 eV on Ta, 4.62 eV on Ti2 and 4.77 eV on Ti1, in the growth that favours each. So those differences aren't site preferences. In a growth in which the host is poorest in C, the Cu prefers the site of C1 to that of Ti2 by 3.58 eV. In a growth in which the host is poorest in Ta, the Cu prefers the site of C1 to that of Ta by 1.52 eV. In a growth in which the host is poorest in Ti, the Cu prefers the site of C1 to that of Ti2 by 1.55 eV. None of the compounds of Cu that were calculated would form first in that growth, so the heat at saturation is the same. The higher that is, the less dissolves.", "Relaxing moves the nearest atoms: 6 Ti by 0.21 Å outwards on average. By the cell's stress and the host's bulk modulus, each atom of Cu would swell the crystal by 9.0 Å³, or 88% of a mean atom's volume. For the fixed cell's strain, 0.05 eV has been taken off its energy there. For so large a misfit, larger cells changed the heats by up to 0.2 eV in our tests. The Cu has next to no moment."]}, "run_times": {"this_property": ["Choice of a supercell: 1 s on 16 vCPUs (AMD EPYC).", "r²SCAN single point (16 atoms, 960 k-points): 2.0 min on 4 vCPUs (AMD EPYC 9R45).", "r²SCAN single point, 12 runs: from 51 s (16 atoms, 960 k-points) to 7.1 min (96 atoms, 160 k-points) on 16 vCPUs (AMD EPYC), summing to 45 min.", "r²SCAN relaxation in a fixed cell, 13 runs (96 atoms, 3×3×3 k-mesh): from 41 s (4 steps) to 2.2 min (7 steps) on 16 vCPUs (AMD EPYC), summing to 18 min.", "Together these used 17 vCPU-hours.", "Its runs, timed or not, include those on the perfect crystal, but not any shared ones behind its elements' energies and its competing phases."]}}